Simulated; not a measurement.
{"formula": "SrGa2Te4", "space_group": "I4/m", "property": "band gap", "method": {"name": "HSE06, without phonons or spin–orbit coupling, but for the values that name the coupling", "program": "dft", "known_error": "In our tests on 150 semiconductors to which it gave 1 to 4 eV, HSE06 missed the measured gap by 0.3 eV on average, and was up to about 1 eV too narrow in ionic ones."}, "notes": ["The change that spin–orbit coupling makes to the gap is from HSE06 made self-consistent with it.", "In our tests on 16 gaps under 4 eV, HSE06 with the coupling was 0.2 eV narrower than measured on average, and it can be 1 eV narrower in an ionic crystal.", "Coordinates of k are in the reciprocal axes of the conventional cell."], "caution": "The crystal's structure or ground state is in some doubt; see the notes after the results.", "values": {"band_gap_eV": 1.04, "gap_type": "indirect", "valence_top_at": "Γ", "conduction_bottom_at": "zone-boundary point k = (1, 0, 0)", "least_direct_gap_eV": 1.81, "least_direct_gap_at": "zone-boundary point k = (1, 0, 0)", "band_gap_with_spin_orbit_eV": 0.85, "least_direct_gap_with_spin_orbit_eV": 1.79}, "measured": ["Measured on SrGa2Te4 (I4/mcm): band gap 0.93 eV (powder, 295 K, diffuse reflectance)."], "structure": {"cell": {"a": 8.435, "c": 6.609}, "sites": [["Sr", "2a", 0, 0, 0], ["Ga", "4d", 0, 0.5, 0.25], ["Te", "8h", 0.1901, 0.3475, 0]], "relaxed_in": "r²SCAN+rVV10", "starting_structure": "a calculated one from the Alexandria database"}, "ground_state": {"method": "r²SCAN+rVV10", "program": "dft", "energy_above_hull_meV_per_atom": 83, "band_gap_eV": 0.69, "band_gap_with_spin_orbit_eV": 0.51, "magnetic_order": "none"}, "notes_on_the_results": {"notes": ["The remaining notes are on the crystal's structure and ground state.", "The crystal lies 83 meV per atom above another structure of this formula, a measured one (COD 1536651) in space group Cccm."]}, "run_times": {"this_property": ["HSE06 single point with band energies, 2 runs (7 atoms, bands at 1 k-point): 12 s (3×3×3 k-mesh) and 17 s (4×4×4 k-mesh) on 16 vCPUs (Intel Xeon).", "HSE06+SOC single point with band energies (7 atoms, 3×3×3 k-mesh, bands at 1 k-point): 66 s on 16 vCPUs (Intel Xeon).", "Together these used 25 vCPU-minutes."]}}